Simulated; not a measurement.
{"formula": "La2Cu4Zn3In", "space_group": "P-4m2", "property": "optical response and colour of a metal", "method": {"name": "r²SCAN", "program": "dft", "known_error": "In our tests on 21 metals, its reflectance near 633 nm missed the measured one by 4 percentage points in the median, but by 19 to 28 in copper, TiN and AuAl₂, and in an earlier test by 38 in VN."}, "notes": ["The spectrum is that of independent particles, without local fields or spin–orbit coupling. The free electrons' damping isn't calculated, but taken as 0.1 eV. The transitions between bands are smeared by 0.1 eV, and their lifetimes, which would smooth peaks and dips, are left out.", "A reflectance is a flat surface's at normal incidence, and the colour is that of its mirror reflection in daylight. They and ε are means over polarisations. The film is free-standing and has that mean ε, and the sunlight is AM1.5G. The sphere is far smaller than the wavelength, and a value for a range is a mean over photon energy.", "r²SCAN puts the filled d bands of Cu too high, so any transitions from them begin too low, in a true metal by some tenths of an eV. r²SCAN misplaces the f levels of La, so the transitions from or to them are unreliable.", "The lowest plasmon is taken as the first energy at which ε₁ rises through zero with an ε₂ under 2, or under 5 if that zero is sharp. The strongest peak of energy loss can lie far higher. Over 8 eV ε₁ often grazes zero, so the plasmon can be many eV wide, and another zero could have counted. Its energy hasn't been tested against measurement."], "caution": "The crystal's structure or ground state is in some doubt; see the notes after the results.", "structure": {"cell": {"a": 4.404, "c": 9.792}, "sites": [["La", "2g", 0, 0.5, 0.2352], ["Cu", "1a", 0, 0, 0], ["Cu", "1b", 0.5, 0.5, 0], ["Cu", "2g", 0, 0.5, 0.6414], ["Zn", "1c", 0.5, 0.5, 0.5], ["Zn", "2g", 0, 0.5, 0.8882], ["In", "1d", 0, 0, 0.5]], "relaxed_in": "r²SCAN", "starting_structure": "a calculated one from the Alexandria database"}, "values": {"unscreened_plasma_energy_of_free_electrons_eV": 4.07, "least_unscreened_plasma_energy_over_polarisations_eV": 3.41, "polarisation_of_plasmon_and_onset": "across c", "lowest_plasmon_eV": 11.96, "interband_onset_eV": null, "reflectance_percent": {"450 nm": 57, "550 nm": 64, "633 nm": 67, "650 nm": 67}, "permittivity_at_633_nm": {"ε1": -11, "ε2": 15}, "interband_ε2": {"0.5 eV": 97, "0.75 eV": 59, "1 eV": 46, "1.25 eV": 34, "1.5 eV": 20, "2 eV": 14, "3 eV": 6.3, "5 eV": 6.4}, "plasmonic_quality_−ε1/ε2_at_633_nm": 0.72, "colour_CIELAB": {"L*": 84, "a*": -1, "b*": 8, "C*": 8}, "sunlight_absorbed_by_an_opaque_piece_percent": 32, "daylight_through_a_10_nm_film_percent": 32, "width_of_hyperbolic_range_eV": 0.0, "absorption_of_a_small_sphere_in_water_um2_per_um3": {"400 to 700 nm": 27, "700 to 1350 nm": 4.0}, "mean_interband_ε2_from_800_to_2500_nm": 47}, "ground_state": {"method": "r²SCAN", "program": "dft", "energy_above_hull_meV_per_atom": 72, "magnetic_order": "none"}, "notes_on_the_results": {"notes": ["The free electrons' plasma energy is 4.07 eV (4.4 across c and 3.4 along c). The plasmon is given for light polarised across c, where the crystal conducts best. That polarisation's ε₁ first rises through zero at 3.30 eV, but with an ε₂ of 6.6 that is too damped to count as a plasmon. The lowest zero that is sharp, or has little loss, is the plasmon at 11.96 eV.", "Up to 8 eV, the mean ε₂ of the transitions between bands has a local peak of 9.6 at 4.2 eV. For light polarised across c, the ε₂ of the transitions between bands is already over 1 at 0.3 eV, the lowest energy that is looked at, so no onset is given. A clear window, in which it stays under 1 just above the plasmon, is looked for only where the plasmon lies under 5 eV.", "At 633 nm, depending on the polarisation, it reflects 64% across c and 73% along c, a contrast of 9 points.", "Between 0.5 and 5 eV, a small sphere of it in water absorbs with its most prominent peak at 2.87 eV, where its cross-section for each volume is 55 μm² per μm³ and ε is −3.2 + 4.9i for the polarisation that absorbs most. By 5 eV that cross-section has risen further, to 78. The sphere's plasmon needs ε₁ near −3.5 and a small ε₂.", "From 3.30 eV to 3.62 eV, ε₁ is negative for one polarisation and positive for another, and that is the widest of several such stretches. But to count as hyperbolic it has to be larger in size than ε₂ in both, and no such range is 0.05 eV wide. Within that stretch it comes nearest at 3.40 eV, where ε is 0.86 + 7.3i across c and −1.9 + 8.3i along c.", "The remaining notes are on the crystal's structure and ground state.", "The crystal's relaxation moved far from the starting structure."]}, "run_times": {"this_property": ["r²SCAN single point with independent-particle optics (10 atoms, 294 k-points, 147-point k-mesh for the optics, 156 bands, k·p interpolation between the k-points): 1.8 min on 4 vCPUs (AMD EPYC)."]}}